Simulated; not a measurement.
{"formula": "CrAsSe", "space_group": "P2_13", "property": "lattice thermal conductivity", "of": {"temperature_K": 600}, "method": {"name": "the phonons' Boltzmann equation with three-phonon, four-phonon and isotope scattering but none by spins, and wave-like tunnelling between branches, on forces from r²SCAN", "program": "The DFT code, phono3py 4.13 and FourPhonon 1.3, with our own scripts for the force constants", "known_error": "In our test of r²SCAN near 300 K on 44 crystals that are bonded in three dimensions, it lay typically 13% above single crystals' measured values and 50% above polycrystals', and one in ten was off by a factor of 2. None of those was a metal or a magnet, or held hydrogen."}, "notes": ["The crystal is taken as perfectly ordered, and any mixing of its elements on one kind of site, as in a solid solution, would usually lower the conductivity, and greatly if their masses differ widely.", "The conductivity is a mean over directions, for the perfect lattice as it is at 0 K, whether or not that survives to this temperature.", "The force constants were fitted to the forces in 90 randomly displaced supercells, with Born charges found by perturbation theory with PBEsol+U, on the crystal as relaxed in that, with a U of 2.8 eV on Cr.", "The forces are those of the ferromagnetic state that was calculated, at 0 K. Heat that the spins carry is left out, and so is their scattering of phonons. That scattering would lower the lattice's part, above all where the spins are disordered. In our test at 300 K, MnF₂, MnO and MnTe, and NiO and Fe₂O₃ with a U, came out at 0.7 to 1.4 times their measured conductivities, but Cr₂O₃ at 3.4 times.", "The strongest bonds set the cubic forces' share, which says little of a loosely held atom.", "The carriers' medians are weighted by the heat that each mode carries, and that of the free path needn't be the product of the other two. These medians follow whichever modes still carry the heat, so more scattering can raise them.", "Branches are counted from the lowest at each wavevector.", "The phonons' mesh has 729 wavevectors, and a listed mode's share of the heat is that of all its equivalent wavevectors together. The modes nearest Γ also stand for the longer waves that the mesh misses, so their shares, and those of the lowest frequencies, depend on the mesh.", "Tunnelling between branches is in the conductivity, and is left out of the shares of the heat and of the medians.", "The grains' walls are taken to scatter every phonon.", "The heat capacity and the diffusivity too are the vibrations' alone.", "Wavevectors q are in the reciprocal axes of the conventional cell.", "The remaining notes are on the crystal's structure and ground state.", "r²SCAN can choose the wrong magnetic order, or give one to a crystal that really has none."], "caution": "The crystal's structure or ground state is in some doubt; see the notes after the results.", "values": {"conductivity_W_per_m_K": 9.3, "isotopically_pure_conductivity_W_per_m_K": 9.5, "conductivity_in_100_nm_grains_W_per_m_K": 5.8, "frequency_below_which_heat_is_carried_in_100_nm_grains_cm-1": {"50%": 78, "90%": 142}, "percent_of_heat_by_the_lowest_three_branches_in_100_nm_grains": 66, "lattice_thermal_diffusivity_mm2_per_s": 4.4, "isochoric_heat_capacity_MJ_per_m3_K": 2.12, "heat_carriers": {"median_free_path_nm": 57, "median_speed_km_per_s": 2.8, "median_lifetime_ps": 18, "percent_of_heat_capacity_that_carries_half_the_heat": 1.7}, "frequency_below_which_heat_is_carried_cm-1": {"50%": 66, "90%": 126}, "percent_of_heat_by_frequency_cm-1": {"0 to 40": 16, "40 to 60": 28, "60 to 80": 21, "80 to 100": 14, "100 to 120": 8, "120 to 140": 5, "140 to 160": 4, "over 160": 3}, "percent_of_heat_by_branch": {"1": 30, "2": 23, "3": 23, "4": 5, "5": 3, "6": 1, "7 to 36": 14}, "modes_that_carry_the_most_heat": [{"branch": 3, "at": "q = (1/9, 1/9, 0)", "equivalent_wavevectors": 12, "frequency_cm-1": 45, "speed_km_per_s": 5.1, "lifetime_ps": 49, "percent_of_heat": 6.4}, {"branch": 3, "at": "q = (1/9, 0, 0)", "equivalent_wavevectors": 6, "frequency_cm-1": 34, "speed_km_per_s": 5.5, "lifetime_ps": 37, "percent_of_heat": 3.3}, {"branch": 3, "at": "q = (1/9, 1/9, 1/9)", "equivalent_wavevectors": 8, "frequency_cm-1": 53, "speed_km_per_s": 4.9, "lifetime_ps": 41, "percent_of_heat": 3.0}, {"branch": 2, "at": "q = (2/9, 1/9, 1/9)", "equivalent_wavevectors": 24, "frequency_cm-1": 48, "speed_km_per_s": 3.1, "lifetime_ps": 35, "percent_of_heat": 2.6}, {"branch": 1, "at": "q = (2/9, 1/9, 1/9)", "equivalent_wavevectors": 24, "frequency_cm-1": 45, "speed_km_per_s": 2.9, "lifetime_ps": 38, "percent_of_heat": 2.5}, {"branch": 3, "at": "q = (2/9, 1/9, 1/9)", "equivalent_wavevectors": 24, "frequency_cm-1": 75, "speed_km_per_s": 4.5, "lifetime_ps": 14, "percent_of_heat": 2.2}, {"branch": 1, "at": "q = (1/9, 1/9, 0)", "equivalent_wavevectors": 12, "frequency_cm-1": 25, "speed_km_per_s": 2.9, "lifetime_ps": 42, "percent_of_heat": 1.9}, {"branch": 1, "at": "q = (2/9, 0, 1/9)", "equivalent_wavevectors": 12, "frequency_cm-1": 40, "speed_km_per_s": 2.9, "lifetime_ps": 55, "percent_of_heat": 1.8}], "heat_capacity_weighted_anharmonic_linewidth_percent_of_frequency": 0.9, "cubic_forces_at_classical_thermal_displacements_percent_of_harmonic": 22, "four_phonon_percent_of_heat_carrying_phonons_scattering": 7, "tunnelling_percent_of_conductivity": 2}, "structure": {"cell": {"a": 6.126}, "sites": [["Cr", "4a", 0.0024, 0.0024, 0.0024], ["As", "4a", 0.6161, 0.6161, 0.6161], ["Se", "4a", 0.3875, 0.3875, 0.3875]], "relaxed_in": "r²SCAN", "starting_structure": "a calculated one from the Alexandria database"}, "ground_state": {"method": "r²SCAN", "program": "dft", "energy_above_hull_meV_per_atom": 39, "magnetic_order": "ferromagnetic"}, "notes_on_the_results": {"notes": ["The conductivity would be 9% higher without four-phonon scattering, and 1% lower in the relaxation-time approximation.", "Our own correction for the longest sound waves, which phono3py's mesh samples poorly, gives 8% of the conductivity.", "By the fitted force constants, the lowest optical mode at Γ is 104 cm⁻¹, with 41% of its kinetic energy on Se, 39% on As and 20% on Cr; and the lowest mode of the waves that double the cell, at X, is 73 cm⁻¹, moving the atoms mostly across the wavevector, with 39% of its kinetic energy on Se, 39% on As and 22% on Cr. A mode can be low because its atoms are heavy, so these shares needn't show which atom is held most loosely.", "A separate calculation of its harmonic spectrum, by frozen waves, found no imaginary mode at its own wavevectors.", "The remaining notes are on the crystal's structure and ground state.", "Without a U, the gap in r²SCAN of a compound with moments on an open d shell can be several times too narrow."]}, "run_times": {"this_property": ["Drawing of randomly displaced supercells: 1 s on 4 vCPUs (AMD EPYC).", "r²SCAN single point, 94 runs (spin-polarised): from 11 s (36 atoms, 2×2×2 k-mesh) to 2.1 min (60 atoms, 2×2×2 k-mesh) on 16 vCPUs, summing to 67 min.", "PBEsol+U single point, 3 runs (12 atoms, spin-polarised): from 11 s (54 k-points) to 18 s (250 k-points) on 4 vCPUs, summing to 47 s.", "PBEsol+U relaxation (12 atoms, 5×5×5 k-mesh, spin-polarised, 5 steps): 32 s on 4 vCPUs (Intel Xeon).", "PBEsol+U single point with band energies, 2 runs (12 atoms, 250 k-points, spin-polarised): 12 s (bands at 57 k-points) and 19 s (bands at 49 k-points) on 16 vCPUs.", "PBEsol+U single point with band energies, 2 runs (12 atoms, 250 k-points, spin-polarised): 33 s (bands at 42 k-points) and 35 s (bands at 45 k-points) on 4 vCPUs (AMD EPYC).", "PBEsol+U DFPT permittivity and Born charges with their ground state (12 atoms, 5×5×5 k-mesh, further k-points of its own for the field's response, spin-polarised): 83 s on 16 vCPUs (AMD EPYC).", "phono3py and FourPhonon, phonon Boltzmann transport with three-phonon scattering and randomly sampled four-phonon processes, after a fit of force constants to given forces (12 atoms, 729 three-phonon q-points): 78 s on 16 vCPUs (Intel Xeon).", "Together these used 19 vCPU-hours."]}}